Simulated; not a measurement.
{"formula": "RhPd2Pt6", "space_group": "C2/m", "property": "relaxed structure and formation energy", "method": {"name": "r²SCAN", "program": "dft", "known_error": "On alloys and other crystals with few anions or none in our tests, it missed measured formation enthalpies by 0.05 eV per atom and volumes by 1.5% on average. Its competing phases and elements may have used any of our builds. Put on one zero, their energies agreed within 0.13 meV per atom in nine of ten, but about one magnetic run in fifty ended in another state."}, "notes": ["A learned potential took the relaxation's first steps, and DFT finished it. No distortion of lower symmetry was looked for, except any that an order of spins or orbitals brings, so the crystal may be unstable against one.", "The values with spin–orbit coupling rest on a further run, with no atom moved and the spins started along c. All the others leave it out.", "The hull is built from a list of measured and predicted phases of these elements, in the same method. Most of those were relaxed by a learned potential and then loosely by DFT, which in a few left the potential's cell as it was.", "In our tests the cohesive energies of 22 transition metals missed by 0.4 eV per atom on average, and a compound carries its elements' errors in proportion.", "The states at the Fermi level are averaged over about 0.1 eV.", "A label such as Pt1 counts that element's sites, in the structure's order.", "The formation energy is relative to fcc Rh, fcc Pd (ferromagnetic in r²SCAN, unlike the real metal; the moments lower that metal by about 10 meV per Pd atom) and fcc Pt.", "Our list of phases has no other structure of this formula, so none was compared.", "The magnetic orders were compared without spin–orbit coupling, which is strong on Rh, and can change which is lowest.", "r²SCAN can give a metal moments that are too large, or that the real one lacks, and can choose the wrong order."], "structure": {"cell": {"a": 14.381, "b": 2.769, "c": 8.328, "beta": 124.9}, "sites": [["Rh", "2a", 0, 0, 0], ["Pd", "4i", 0.3346, 0, 1], ["Pt", "4i", 0.0012, 0, 0.6705], ["Pt", "4i", 0.3329, 0, 0.3323], ["Pt", "4i", 0.3358, 0, 0.6722]], "relaxed_in": "r²SCAN", "before_relaxation": {"source": "a calculated one from the Alexandria database", "space_group": "C2/m", "cell": {"a": 14.5, "b": 2.782, "c": 8.389, "beta": 125.01}, "sites": [["Rh", "2a", 0, 0, 0], ["Pd", "4i", 0.334, 0, 0.9997], ["Pt", "4i", 0.001, 0, 0.6699], ["Pt", "4i", 0.3329, 0, 0.3321], ["Pt", "4i", 0.3354, 0, 0.6713]]}}, "values": {"formation_energy_eV_per_atom": -0.013, "energy_above_hull_meV_per_atom": 21, "cohesive_energy_eV_per_atom": 5.32, "band_gap_eV": 0.0, "states_at_fermi_level_per_eV_per_atom": 1.33, "unenhanced_sommerfeld_coefficient_mJ_per_K2_per_mol_of_atoms": 3.13, "density_g_per_cm3": 18.15, "volume_Å3_per_atom": 15.11, "magnetic_order": "ferromagnetic", "kind_of_order_is_decided_in_this_method": true, "net_moment_μB_per_formula_unit": 4.43, "formation_energy_with_spin_orbit_eV_per_atom": -0.015, "band_gap_with_spin_orbit_eV": 0.0, "states_at_fermi_level_with_spin_orbit_per_eV_per_atom": 1.32, "dimensions_of_bonding": 3, "is_polar": false, "nearest_neighbours_Å": {"Pd–Pt": 2.74, "Rh–Pt": 2.75, "Pt–Pt": 2.76}, "neighbours": {"Rh": "6 Pt at 2.75 Å, 4 Pd at 2.75 Å and 2 Rh at 2.77 Å [cuboctahedron]", "Pd": "6 Pt (1 at 2.74, 2 at 2.76 and 3 at 2.78 Å), 2 Rh at 2.75 Å and 4 Pd (2 at 2.77 and 2 at 2.80 Å) [cuboctahedron]", "Pt1": "1 Rh at 2.75 Å, 2 Pd at 2.76 Å and 9 Pt at 2.76 to 2.82 Å [cuboctahedron]", "Pt2": "9 Pt (4 at 2.77, 2 at 2.78 and 3 at 2.81 Å) and 3 Pd at 2.78 Å [cuboctahedron]", "Pt3": "1 Pd at 2.74 Å, 2 Rh at 2.75 Å and 9 Pt at 2.76 to 2.85 Å [cuboctahedron]"}, "lowest_mixture_of_other_formulas": [{"formula": "RhPdPt6", "space_group": "P4/mmm", "share_of_atoms": 0.667, "formation_energy_eV_per_atom": -0.033, "structure_is_from": "Alexandria"}, {"formula": "PdPt", "space_group": "R-3m", "share_of_atoms": 0.278, "formation_energy_eV_per_atom": -0.04, "structure_is_from": "the Materials Project"}, {"formula": "RhPt", "space_group": "I4_1/amd", "share_of_atoms": 0.056, "formation_energy_eV_per_atom": -0.029, "structure_is_from": "Alexandria"}], "energy_above_that_mixture_meV_per_atom": 21}, "run_times": {"relaxation_and_ground_state": ["The learned potential PET-MAD, first guess at the structure, which DFT may not use (9 atoms): 16 s on 4 vCPUs (Intel Xeon).", "r²SCAN single point, 7 runs (9 atoms): from 13 s (216 k-points, light settings) to 30 s (240 k-points, spin-polarised, light settings) on 4 vCPUs (AMD EPYC), summing to 2.8 min.", "r²SCAN single point, 18 runs (spin-polarised): from 9 s (9 atoms, 300 k-points, light settings) to 2.0 min (36 atoms, 300 k-points) on 16 vCPUs (AMD EPYC), summing to 11 min.", "r²SCAN relaxation, 8 runs (spin-polarised): from 19 s (9 atoms, 320 k-points, 5 steps) to 3.4 min (36 atoms, 300 k-points, 4 steps) on 16 vCPUs (AMD EPYC), summing to 10 min.", "r²SCAN single point, 5 runs (18 atoms, spin-polarised): from 3.3 min (120 k-points, light settings) to 7.2 min (312 k-points) on 16 vCPUs (AMD EPYC), summing to 29 min.", "r²SCAN relaxation, 4 runs (18 atoms, spin-polarised): from 6.7 min (160 k-points, 6 steps) to 7.5 min (312 k-points, 4 steps) on 32 vCPUs (AMD EPYC), summing to 29 min.", "r²SCAN single point with band energies (9 atoms, 1,200 k-points, bands at 414 k-points, spin-polarised): 59 s on 16 vCPUs (AMD EPYC).", "r²SCAN single point with density of states (9 atoms, 144 k-points, 1,152-point k-mesh for the density of states, spin-polarised): 18 s on 16 vCPUs (AMD EPYC).", "r²SCAN+SOC single point with density of states (9 atoms, 144 k-points, 1,152-point k-mesh for the density of states): 59 s on 16 vCPUs (AMD EPYC).", "Together these used 30 vCPU-hours."]}}